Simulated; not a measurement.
{"formula": "PmHoO2Te", "space_group": "P2_1/m", "property": "effective masses", "method": {"name": "r²SCAN without spin–orbit coupling or phonons, as the bare bands' conductivity masses, averaged over each edge's carriers at 300 K", "program": "Our DFT code and BoltzTraP2 26.3.1", "known_error": "We have no test with 4f electrons in the core, and in our tests against HSE06 with spin–orbit coupling, r²SCAN's mean masses were 8% off for the electrons of 12 semiconductors and 13% off for the holes of nine, which were mostly too light."}, "notes": ["A carrier's mass is the harmonic mean over directions.", "The distance to the next band is the least at one k-point, among the states within 0.1 eV of the edge.", "Spin–orbit coupling on its heavy atoms can change the masses markedly.", "Real 4f levels, which are left out, can lie within the gap, and then take the place of a band edge.", "Coordinates of k are in the reciprocal axes of the conventional cell.", "The remaining notes are on the crystal's structure and ground state.", "Pm and Ho are calculated as trivalent, with their 4f electrons held in the core, so those moments and levels are left out. Their PAW files are pslibrary's, regenerated with an added f projector that was set by agreement with VASP.", "The gap in r²SCAN is usually too narrow, but the 4f levels that are left out, above all Pr's and Tb's, can really lie inside a wide gap, and make the real one narrower still.", "The ground state's values with spin–orbit coupling are our DFT code's without it, plus the changes that VASP finds in r²SCAN, since our DFT code can't add it with our PAW files that hold 4f electrons in the core."], "structure": {"cell": {"a": 6.861, "b": 4.104, "c": 7.825, "beta": 107.09}, "sites": [["Pm", "2e", 0.1768, 0.25, 0.4241], ["Ho", "2e", 0.1564, 0.25, 0.9129], ["O", "2e", 0.9839, 0.25, 0.6282], ["O", "2e", 0.9896, 0.25, 0.1151], ["Te", "2e", 0.5485, 0.25, 0.251]], "relaxed_in": "r²SCAN", "starting_structure": "a calculated one from the Alexandria database"}, "values": {"electron_mass_mₑ": 0.63, "electron_masses_by_direction_mₑ": {"at 6° from [10−1]": 0.44, "along b": 0.67, "at 14° from [101]": 0.96}, "electron_density_of_states_mass_mₑ": 1.0, "effective_density_of_conduction_states_at_300_K_per_cm3": 2.7e+19, "conduction_bottom_at": "near k = (0.5, 0.43, −0.5)", "distance_to_the_next_conduction_band_eV": 0.0, "hole_mass_mₑ": 0.61, "hole_masses_by_direction_mₑ": {"along b": 0.23, "at 7° from [101]": 2.2, "at 15° from [10−1]": 11}, "hole_density_of_states_mass_mₑ": 2.2, "effective_density_of_valence_states_at_300_K_per_cm3": 8e+19, "valence_top_at": "near k = (0.25, 0, −0.19)", "distance_to_the_next_valence_band_eV": 0.24}, "ground_state": {"method": "r²SCAN", "program": "our DFT code", "energy_above_hull_meV_per_atom": 1, "magnetic_order_without_4f_moments": "none"}, "run_times": {"this_property": ["Our DFT code, r²SCAN single point with band energies, 3 runs (10 atoms, 50 k-points): from 10 s (bands at 7 k-points) to 22 s (bands at 75 k-points) on 4 vCPUs (Intel Xeon), summing to 45 s.", "Our DFT code, r²SCAN single point with band energies, 4 runs (10 atoms, 50 k-points): from 8 s (bands at 246 k-points) to 12 s (bands at 277 k-points) on 16 vCPUs, summing to 38 s.", "BoltzTraP2, band interpolation and Boltzmann transport (10 atoms, 4 bands, 565 irreducible k-points): 28 s on 4 vCPUs (AMD EPYC).", "Together these used 15 vCPU-minutes."]}}